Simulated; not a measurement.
{"series": "Pd through monolayer 1H-MoS₂ with one S vacancy in the upper face, under biaxial tension", "what_changes": "the strain", "about": "These values are gathered from the members' own records, and the series may have further members that aren't given here. A pair of members is compared in the methods that have both. The methods disagree on it if two put it in opposite orders, each by more than any stated margin, and it's otherwise too close to tell if one is within that margin. Signs are counted likewise. A percentage is null where the mean size is within the margin. Agreement between methods doesn't show that they're right.", "quantities": [{"quantity": "the barrier for one neutral atom to pass through, from where it lands on the upper face (0 where it falls into the opening; a low one can hide a deep trap, as it leaves out the energy to get away), in eV", "methods_and_checks": ["Plane-wave PAW DFT in our DFT code, on a neutral, free-standing sheet. r²SCAN+rVV10 (in TaS₂ and NbS₂, rev-vdW-DF2) relaxed the minima and paths, which the learned potential PET-MAD-S 1.6 proposed, and the other functionals are single points at its structures. The barriers are unchecked, as we found no measured one for a metal's passage through a known opening. Against related measurements, mostly on supported sheets or bulk crystals, r²SCAN+rVV10 missed two of our marks. Taking a top under the free atom's energy plus 0.3 eV as passable, it gave 4 of 5 reported outcomes (3 of them inferred with DFT's help), but not the only one that was blocked, Au at bilayer silica. For K on graphene it gave a binding 46% (0.46 eV) stronger, and a height just over 7% lower, than those on graphite, against marks of 25% and 7%. It met our marks on 6 bond lengths in graphene's holes (1.2% off on average; 4 are EXAFS fits of N-doped carbon powders) and on adatoms' sites and magnetism (5 of 6 right, but not Co's site). The search can miss a lower path or minimum. A second one, with other random starts and twice the effort, moved 5 of 58 random cases' barriers by over 0.1 eV: one down by 0.4 eV (53%), and four up by 8 to 14%. Another learned potential led DFT to a barrier over 0.1 eV lower in 2 of 27 (by 4 to 5%), and to such a deeper minimum in 1 of 28 (by 7% of its binding). Cells about twice as large moved 10 barriers by 0.05 eV on average (1.5% of their mean, but 45% of the smallest), and their binding energies by up to 7%, though the cases that depend most on the k-mesh weren't among them. In 4 cases VASP, on the same structures, differed by up to 0.02 eV in the barrier (at most 8%) and up to 0.13 eV in the binding energy (29% of that one)."], "members": [{"member": "0%", "r²SCAN+rVV10": 6.06, "HSE06+rVV10": 5.78, "rev-vdW-DF2": 5.99, "RPBE": 6.22}, {"member": "2%", "r²SCAN+rVV10": 4.96, "HSE06+rVV10": 4.7, "rev-vdW-DF2": 5.02, "RPBE": 5.13}, {"member": "4%", "note": "On the way from below the atom meets a trap, out of which it has to climb about 3.6 eV in r²SCAN+rVV10, more than the barrier from that side.", "r²SCAN+rVV10": 3.7, "HSE06+rVV10": 3.08, "rev-vdW-DF2": 4.03, "RPBE": 4.08}, {"member": "6%", "note": "On the way from below the atom meets a trap, out of which it has to climb about 2.0 eV in r²SCAN+rVV10, more than the barrier from that side.", "r²SCAN+rVV10": 2.02, "HSE06+rVV10": 1.12, "rev-vdW-DF2": 2.39, "RPBE": 2.64}], "agreement": {"margin": 0.1, "all methods": {"on_each_member's_sign": {"agree": 4, "disagree": 0}, "on_each_pair's_order": {"agree": 6, "disagree": 0}}, "HSE06+rVV10 against r²SCAN+rVV10": {"on_each_member's_sign": {"agree": 4, "disagree": 0}, "on_each_pair's_order": {"agree": 6, "disagree": 0}, "mean_difference": -0.515, "mean_absolute_difference_as_percent_of_the_mean_size": 12.3, "mean_absolute_difference_in_changes_between_members_as_percent_of_their_mean_size": 16.9}, "rev-vdW-DF2 against r²SCAN+rVV10": {"on_each_member's_sign": {"agree": 4, "disagree": 0}, "on_each_pair's_order": {"agree": 6, "disagree": 0}, "mean_difference": 0.173, "mean_absolute_difference_as_percent_of_the_mean_size": 5.0, "mean_absolute_difference_in_changes_between_members_as_percent_of_their_mean_size": 11.9}, "RPBE against r²SCAN+rVV10": {"on_each_member's_sign": {"agree": 4, "disagree": 0}, "on_each_pair's_order": {"agree": 6, "disagree": 0}, "mean_difference": 0.333, "mean_absolute_difference_as_percent_of_the_mean_size": 7.9, "mean_absolute_difference_in_changes_between_members_as_percent_of_their_mean_size": 11.9}}}, {"quantity": "the atom's binding energy in the deepest minimum that was found at the opening with the sheet's atoms in their places, from the free atom (positive where it binds), in eV", "methods_and_checks": ["Plane-wave PAW DFT in our DFT code, on a neutral, free-standing sheet. r²SCAN+rVV10 (in TaS₂ and NbS₂, rev-vdW-DF2) relaxed the minima and paths, which the learned potential PET-MAD-S 1.6 proposed, and the other functionals are single points at its structures. The barriers are unchecked, as we found no measured one for a metal's passage through a known opening. Against related measurements, mostly on supported sheets or bulk crystals, r²SCAN+rVV10 missed two of our marks. Taking a top under the free atom's energy plus 0.3 eV as passable, it gave 4 of 5 reported outcomes (3 of them inferred with DFT's help), but not the only one that was blocked, Au at bilayer silica. For K on graphene it gave a binding 46% (0.46 eV) stronger, and a height just over 7% lower, than those on graphite, against marks of 25% and 7%. It met our marks on 6 bond lengths in graphene's holes (1.2% off on average; 4 are EXAFS fits of N-doped carbon powders) and on adatoms' sites and magnetism (5 of 6 right, but not Co's site). The search can miss a lower path or minimum. A second one, with other random starts and twice the effort, moved 5 of 58 random cases' barriers by over 0.1 eV: one down by 0.4 eV (53%), and four up by 8 to 14%. Another learned potential led DFT to a barrier over 0.1 eV lower in 2 of 27 (by 4 to 5%), and to such a deeper minimum in 1 of 28 (by 7% of its binding). Cells about twice as large moved 10 barriers by 0.05 eV on average (1.5% of their mean, but 45% of the smallest), and their binding energies by up to 7%, though the cases that depend most on the k-mesh weren't among them. In 4 cases VASP, on the same structures, differed by up to 0.02 eV in the barrier (at most 8%) and up to 0.13 eV in the binding energy (29% of that one)."], "members": [{"member": "0%", "r²SCAN+rVV10": 4.55, "HSE06+rVV10": 4.15, "rev-vdW-DF2": 4.18, "RPBE": 3.2}, {"member": "2%", "r²SCAN+rVV10": 4.71, "HSE06+rVV10": 4.3, "rev-vdW-DF2": 4.34, "RPBE": 3.37}, {"member": "4%", "r²SCAN+rVV10": 4.85, "HSE06+rVV10": 4.43, "rev-vdW-DF2": 4.47, "RPBE": 3.53}, {"member": "6%", "r²SCAN+rVV10": 4.77, "HSE06+rVV10": 3.94, "rev-vdW-DF2": 4.81, "RPBE": 3.89}], "agreement": {"margin": 0.1, "all methods": {"on_each_member's_sign": {"agree": 4, "disagree": 0}, "on_each_pair's_order": {"agree": 3, "disagree": 3}}, "HSE06+rVV10 against r²SCAN+rVV10": {"on_each_member's_sign": {"agree": 4, "disagree": 0}, "on_each_pair's_order": {"agree": 3, "disagree": 1, "too_close_to_tell": 2}, "mean_difference": -0.515, "mean_absolute_difference_as_percent_of_the_mean_size": 10.9, "mean_absolute_difference_in_changes_between_members_as_percent_of_their_mean_size": 135.4}, "rev-vdW-DF2 against r²SCAN+rVV10": {"on_each_member's_sign": {"agree": 4, "disagree": 0}, "on_each_pair's_order": {"agree": 4, "disagree": 0, "too_close_to_tell": 2}, "mean_difference": -0.27, "mean_absolute_difference_as_percent_of_the_mean_size": 6.1, "mean_absolute_difference_in_changes_between_members_as_percent_of_their_mean_size": 131.3}, "RPBE against r²SCAN+rVV10": {"on_each_member's_sign": {"agree": 4, "disagree": 0}, "on_each_pair's_order": {"agree": 4, "disagree": 0, "too_close_to_tell": 2}, "mean_difference": -1.22, "mean_absolute_difference_as_percent_of_the_mean_size": 25.9, "mean_absolute_difference_in_changes_between_members_as_percent_of_their_mean_size": 149.0}}}]}